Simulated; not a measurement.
{"formula": "KY(SO4)2", "space_group": "R-3", "property": "spin–orbit splittings at the band edges", "method": {"name": "r²SCAN with spin–orbit coupling", "program": "dft", "known_error": "In our tests on 11 semiconductors with no atom heavier than tellurium, r²SCAN's split-off energies were typically 5% under the measured ones (in Carrier and Wei, arXiv:cond-mat/0403409), while its gaps are usually too narrow, and its spin splittings have had only one test against measurement (Sakano et al., arXiv:1205.3005)."}, "notes": ["The bands, and so the gap, were made self-consistent with spin–orbit coupling, with no atom moved.", "The crystal has an inversion, which with time reversal keeps every level twofold, so no band's spins are split.", "Coordinates of k are in the reciprocal axes of the conventional cell.", "The remaining notes are on the crystal's structure and ground state.", "The gap in r²SCAN is typically 20 to 30% too narrow, by our tests."], "caution": "The crystal's structure or ground state is in some doubt; see the notes after the results.", "values": {"r²SCAN_gap_without_the_coupling_eV": 6.39, "r²SCAN_gap_with_the_coupling_eV": 6.38, "valence_top_at": "Γ", "conduction_bottom_at": "zone-boundary point k = (0, 0.5, 1)", "valence_spin_splitting_meV": 0, "valence_spin_splitting_coefficient_α_eV_Å": 0, "conduction_spin_splitting_meV": 0, "conduction_spin_splitting_coefficient_α_eV_Å": 0}, "structure": {"cell": {"a": 5.096, "c": 22.953}, "sites": [["K", "3a", 0, 0, 0], ["Y", "3b", 0, 0, 0.5], ["S", "6c", 0, 0, 0.2482], ["O", "6c", 0, 0, 0.3111], ["O", "18f", 0.0158, 0.2811, 0.225]], "relaxed_in": "r²SCAN", "starting_structure": "a calculated one, made by putting other elements into a structure from the Materials Project or the Crystallography Open Database and relaxing it with the learned potential PET-OMat"}, "ground_state": {"method": "r²SCAN", "program": "dft", "energy_above_hull_meV_per_atom": 19, "magnetic_order": "none"}, "notes_on_the_results": {"notes": ["Without the coupling, neither edge is a threefold level that lies clear of the other bands, so no split-off energy is given.", "The remaining notes are on the crystal's structure and ground state.", "The crystal lies 19 meV per atom above another structure of this formula, one built by analogy with a form of KNdS₂O₈, in space group P-1."]}, "run_times": {"this_property": ["r²SCAN+SOC single point with band energies (12 atoms, 64 k-points, with a search for the band edges over many further k-points): 10 s on 16 vCPUs (Intel Xeon)."]}}